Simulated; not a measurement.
{"formula": "MgCr4Se8", "space_group": "F-43m", "property": "magnetic moments under pressure", "method": {"name": "r²SCAN, from cells of slightly less and more volume with the shape and atoms relaxed, at 0 K", "program": "dft", "known_error": "In our tests of r²SCAN on three strongly magnetic metals, the net moment's fall with pressure was within 12% of the measured one in two of them, but three times too small in YFe₂, and in 29 crystals whose d ln m/d ln V was 1 or more, another meta-GGA found no magnetic order in half, and typically differed by a factor of two in the rest."}, "notes": ["The remaining notes are on the crystal's structure and ground state.", "Without a U, r²SCAN can turn an insulating sulfide or selenide with moments into a metal, as r²SCAN did GaV₄S₈ in our tests, though most such metals had no gap in HSE06 either.", "r²SCAN can give a metal moments that are too large, or that the real one lacks, and can choose the wrong order."], "structure": {"cell": {"a": 10.46}, "sites": [["Mg", "4a", 0, 0, 0], ["Cr", "16e", 0.3815, 0.3815, 0.3815], ["Se", "16e", 0.1378, 0.1378, 0.1378], ["Se", "16e", 0.6205, 0.6205, 0.6205]], "relaxed_in": "r²SCAN", "starting_structure": "a calculated one from the Alexandria database"}, "values": {"log_moment_slope_with_log_volume": 0.62, "hydrostatic_bulk_modulus_GPa": 51.5}, "ground_state": {"method": "r²SCAN", "program": "dft", "energy_above_hull_meV_per_atom": 46, "magnetic_order": "ferromagnetic"}, "notes_on_the_results": {"notes": ["With 2% less and more volume (steps of 0.02 in ln V), and the shape and atoms relaxed, in the same magnetic order, the pressure changes by +1.09 and −0.97 GPa, which is a bulk modulus of 51.5 GPa.", "The integral of the spin density's size, which is 1.15 μB per atom, changes by −1.24% when squeezed and by +1.24% when stretched, so d ln m/d ln V is 0.62. The net moment changes by −0.003 and +0.005 μB per formula unit."]}, "run_times": {"this_property": ["r²SCAN relaxation in a fixed cell, 3 runs (13 atoms, 7×7×7 k-mesh, spin-polarised): from 21 s (2 steps) to 37 s (4 steps) on 16 vCPUs (AMD EPYC), summing to 91 s."]}}